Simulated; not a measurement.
{"formula": "SnS2", "space_group": "P-3m1", "property": "infrared spectrum", "method": {"name": "r²SCAN+rVV10, from the harmonic vibrations at Γ and the Born charges, with the response to a field in r²SCAN", "program": "dft", "known_error": "In our tests of r²SCAN on 200 measured infrared and Raman lines of 41 crystals, half of the frequencies were within 1.6% and nine in ten within 7%, soft ones worst, but no intensity was compared with a measurement."}, "notes": ["By symmetry, the optical modes are A1g + Eg, seen in Raman spectra alone; and A2u + Eu, seen in infrared spectra alone.", "The lines are at their harmonic, transverse frequencies. Stability away from Γ wasn't calculated. Intensities are areas, averaged over directions and for a mole of the formula as it's written. A relative one has the largest as 100, and is null where symmetry forbids the line. Brackets give the direction of the field that is absorbed. Only the main shares of the kinetic energy are given. A line with no motion named may still stretch bonds.", "The values leave out spin–orbit coupling.", "The remaining notes are on the crystal's structure and ground state.", "The gap in r²SCAN+rVV10 is typically 20 to 30% too narrow, by our tests."], "values": {"infrared_active_lines": 2, "strongest_line_cm-1": 208, "its_intensity_km_per_mol": 1121, "total_intensity_km_per_mol": 1196, "highest_polar_longitudinal_frequency_cm-1": 359, "lines": [{"frequency_cm-1": 208, "symmetry": "Eu (⊥ c)", "relative_intensity": 100, "raman_active": false, "kinetic_energy": "S 65%, Sn 35%", "motion": "stretches Sn–S"}, {"frequency_cm-1": 210, "symmetry": "Eg", "relative_intensity": null, "raman_active": true, "kinetic_energy": "S 100%"}, {"frequency_cm-1": 318, "symmetry": "A1g", "relative_intensity": null, "raman_active": true, "kinetic_energy": "S 100%"}, {"frequency_cm-1": 344, "symmetry": "A2u (∥ c)", "relative_intensity": 7, "raman_active": false, "kinetic_energy": "S 65%, Sn 35%"}]}, "structure": {"cell": {"a": 3.661, "c": 5.965}, "sites": [["Sn", "1a", 0, 0, 0], ["S", "2d", "1/3", "2/3", 0.2455]], "relaxed_in": "r²SCAN+rVV10", "starting_structure": "a measured one from the Crystallography Open Database"}, "measured": ["The measured highest infrared-active phonon that isn't an LO mode is 339 cm⁻¹, at room temperature, by far-infrared reflectivity, on a single crystal (Mitrinovic, Fizika, 1978).", "A measured frequency includes anharmonicity, which a harmonic one leaves out, and a mode that the measurement doesn't see can lie higher."], "ground_state": {"method": "r²SCAN+rVV10", "program": "dft", "energy_above_hull_meV_per_atom": 0, "magnetic_order": "none"}, "notes_on_the_results": {"notes": ["The Born charges, as means over directions and each element's atoms, are 3.86 for Sn and −1.93 for S."]}, "run_times": {"this_property": ["r²SCAN+rVV10 finite-difference Γ-point phonons with their ground state (3 atoms, 243 k-points): 26 s on 4 vCPUs (Intel Xeon).", "r²SCAN DFPT permittivity and Born charges with their ground state (3 atoms, 243 k-points, 400-point k-mesh for the field's response in a reduced basis): 28 s on 4 vCPUs (AMD EPYC 9R45).", "Together these used 3.6 vCPU-minutes."]}}